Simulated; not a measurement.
{"formula": "B6O", "space_group": "R-3m", "property": "relaxed structure and ground state", "method": {"name": "r²SCAN+D4", "program": "dft", "in_general": "The crystal is relaxed with density functional theory in a plane-wave PAW code, using r²SCAN+D4, with spin. That is r²SCAN, a meta-GGA functional, with the D4 correction for dispersion forces. DFT starts from a learned potential's guess (PET-MAD or PET-OMat) where that lies near the starting structure, and from the starting structure too where the guess goes far. A few collinear magnetic orders are tried wherever a moment survives, and the relaxation keeps the starting symmetry unless such an order lowers it. All this is at 0 K, for perfectly ordered crystals, without zero-point energy, spin–orbit coupling or a Hubbard U. D4 adds an attraction between pairs of atoms, whose strength goes by their elements, their numbers of neighbours and their estimated charges, and a term for triples. For many elements the pairs' strength can change abruptly with the number of neighbours, which put steps of up to 40 meV per atom in the energies of their measured crystals as we scaled the cells. Such steps turned up with Be, Na, Mg, K, Ca, Cr, Mn, Fe, Co, Ni, Rb, Sr, Tc, Ru, Pd, In, Sn, Cs, Ba, Eu, Re, Os, Tl and Pb, though seldom with some of them. Smaller ones, of up to about 7 meV per atom, also turned up with some of the other elements, most often Mo and W."}, "values": {"volume_Å3_per_atom": 7.26, "density_g_per_cm3": 2.64, "formation_energy_eV_per_atom": -0.758, "band_gap_eV": 2.15, "least_direct_gap_eV": 2.15, "magnetic_order": "none"}, "structure": {"cell": {"a": 5.362, "c": 12.244}, "sites": [["B", "18h", 0.1104, 0.8896, 0.3874], ["B", "18h", 0.1581, 0.8419, 0.1404], ["O", "6c", 0, 0, 0.1216]], "relaxed_in": "r²SCAN+D4", "starting_structure": "a measured one from the Crystallography Open Database", "before_relaxation": {"space_group": "R-3m", "cell": {"a": 5.374, "c": 12.331}, "sites": [["B", "18h", 0.1123, 0.8877, 0.3877], ["B", "18h", 0.152, 0.848, 0.138], ["O", "6c", 0, 0, 0.125]]}}, "measured": ["Measured at an unlisted temperature: a = 5.374 Å and c = 12.331 Å (AIP Conference Proceedings 231, 201, 1991; COD 1540089). The relaxed volume is 1.1% smaller. In the measured cell, the relaxed fractional coordinates put every atom within 0.07 Å of its measured place."], "notes_on_the_results": {"notes": ["Relaxed B₆O: space group R-3m, 14 atoms in the primitive cell, 7.26 Å³ per atom, 2.64 g/cm³", "Neighbours: B1 has 6 B at 1.69 to 1.80 Å. B2 has 1 O at 1.49 Å and 5 B (2 at 1.75, 2 at 1.77 and 1 at 1.80 Å). O has 3 B at 1.49 Å.", "Formation energy: −0.758 eV per atom, from α-rhombohedral B (space group R-3m) and O₂ molecules.", "Magnetism: no moments survive from a start with parallel spins.", "Band gap (r²SCAN+D4): 2.15 eV, direct, at the zone-boundary point k = (0, 0, 1.5). Here k is in the reciprocal axes of the conventional cell."]}, "run_times": {"this_calculation": ["r²SCAN+D4 single point, 2 runs (14 atoms): 10 s (432 k-points) and 12 s (108 k-points, spin-polarised) on 4 vCPUs (AMD EPYC).", "r²SCAN+D4 relaxation (14 atoms, 108 k-points, 6 steps): 14 s on 4 vCPUs (AMD EPYC).", "r²SCAN+D4 single point with band energies, 2 runs (14 atoms, 108 k-points): 5 s (bands at 3 k-points) and 10 s (bands at 66 k-points) on 4 vCPUs (AMD EPYC).", "Together these used 3.4 vCPU-minutes."]}}